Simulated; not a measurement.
{"formula": "Na2Ba3Cr4F20", "space_group": "P2_1/c", "property": "a calculation that gave no result", "of": {"calculation": "magnetocrystalline anisotropy", "settings": {"functional": "r2SCAN", "self-consistent": false}}, "method": {"name": "magnetocrystalline anisotropy, for the crystal as relaxed in r²SCAN+U (U = 1 eV on Cr)", "program": "dft"}, "notes": ["The remaining notes are on the crystal's structure and ground state.", "In our tests on five chlorides and bromides, the gap in r²SCAN with a U was up to 1.5 eV too narrow. We have tested no fluoride, whose gap may be several eV too narrow.", "r²SCAN+U can choose the wrong magnetic order, or give one to a crystal that really has none."], "caution": "The crystal's structure or ground state is in some doubt; see the notes after the results.", "structure": {"cell": {"a": 5.408, "b": 20.694, "c": 9.007, "beta": 126.14}, "sites": [["Na", "4e", 0.2006, 0.0904, 0.7229], ["Ba", "2a", 0, 0, 0], ["Ba", "4e", 0.0282, 0.223, 0.0036], ["Cr", "4e", 0.3122, 0.6034, 0.2897], ["Cr", "4e", 0.5011, 0.6382, 0.9702], ["F", "4e", 0.1022, 0.0981, 0.4355], ["F", "4e", 0.1167, 0.6781, 0.8615], ["F", "4e", 0.1681, 0.6117, 0.4352], ["F", "4e", 0.2795, 0.1076, -0.0052], ["F", "4e", 0.3018, 0.5671, 0.8094], ["F", "4e", 0.2994, 0.2104, 0.3707], ["F", "4e", 0.3174, 0.512, 0.3139], ["F", "4e", 0.3314, 0.6942, 0.2742], ["F", "4e", 0.4622, 0.1782, 0.7054], ["F", "4e", 0.4814, 0.592, 0.1515]], "relaxed_in": "r²SCAN+U (U = 1 eV on Cr)", "starting_structure": "a measured one from the Crystallography Open Database"}, "ground_state": {"method": "r²SCAN+U", "program": "dft", "energy_above_hull_meV_per_atom": 0, "magnetic_order": "ferromagnetic", "kind_of_order_is_decided_in_this_method": false}, "notes_on_the_results": {"notes": ["The anisotropy is not settled, since the spins' response to spin–orbit coupling comes out unstable. An unstable response may be the method's fault, or the calculated collinear order may be no minimum.", "The remaining notes are on the crystal's structure and ground state.", "The magnetic order is undecided, since the lowest states are too close to rank with confidence."]}, "run_times": {"this_calculation": ["r²SCAN single point with force-theorem magnetic anisotropy, stopped by an error, 3 runs (58 atoms, 18 k-points, spin-polarised): 3.5 to 7.6 min each on 16 vCPUs (AMD EPYC), summing to 15 min."]}}